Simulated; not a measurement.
{"formula": "Na2LaAcSe4", "space_group": "P2/m", "property": "relaxed structure and formation energy", "method": {"name": "r²SCAN+rVV10", "program": "dft", "known_error": "On compounds with a large volume per atom in our tests, it missed measured formation enthalpies by 0.06 eV per atom and volumes by 1.7% on average."}, "notes": ["A learned potential took the relaxation's first steps, and DFT finished it. No distortion of lower symmetry was looked for, except any that an order of spins or orbitals brings, so the crystal may be unstable against one.", "The values with spin–orbit coupling rest on a further run, with no atom moved. All the others leave it out.", "The hull is built from a list of measured and predicted phases of these elements, in the same method. Most of those were relaxed by a learned potential and then loosely by DFT, which in a few left the potential's cell as it was.", "A label such as Na1 counts that element's sites, in the structure's order.", "The formation energy is relative to bcc Na, double hcp La, fcc Ac and trigonal Se.", "Our list of phases has no other structure of this formula, so none was compared.", "Actinium has no stable isotope, so this crystal is radioactive.", "The gap in r²SCAN+rVV10 is typically 20 to 30% too narrow, by our tests."], "structure": {"cell": {"a": 7.322, "b": 4.418, "c": 7.657, "beta": 110.42}, "sites": [["Na", "1a", 0, 0, 0], ["Na", "1f", 0, 0.5, 0.5], ["La", "1e", 0.5, 0.5, 0], ["Ac", "1g", 0.5, 0, 0.5], ["Se", "2m", 0.2565, 0, 0.7586], ["Se", "2n", 0.2524, 0.5, 0.2438]], "relaxed_in": "r²SCAN+rVV10", "before_relaxation": {"source": "a calculated one from the Alexandria database", "space_group": "P2/m", "cell": {"a": 7.441, "b": 4.453, "c": 7.717, "beta": 110.24}, "sites": [["Na", "1a", 0, 0, 0], ["Na", "1f", 0, 0.5, 0.5], ["La", "1e", 0.5, 0.5, 0], ["Ac", "1g", 0.5, 0, 0.5], ["Se", "2m", 0.2615, 0, 0.7602], ["Se", "2n", 0.2572, 0.5, 0.2455]]}}, "values": {"formation_energy_eV_per_atom": -2.003, "energy_above_hull_meV_per_atom": 3, "cohesive_energy_eV_per_atom": 4.65, "band_gap_eV": 2.51, "gap_is_direct": false, "least_direct_gap_eV": 2.56, "density_g_per_cm3": 5.21, "volume_Å3_per_atom": 29.02, "magnetic_order": "none", "formation_energy_with_spin_orbit_eV_per_atom": -2.002, "band_gap_with_spin_orbit_eV": 2.44, "least_direct_gap_with_spin_orbit_eV": 2.47, "dimensions_of_bonding": 3, "is_polar": false, "nearest_neighbours_Å": {"La–Se": 3.02, "Na–Se": 3.06, "Ac–Se": 3.09}, "neighbours": {"Na1": "6 Se at 3.06 Å [NaSe₆ octahedron]", "Na2": "6 Se (4 at 3.12 and 2 at 3.13 Å) [NaSe₆ octahedron]", "La": "6 Se (2 at 3.02 and 4 at 3.03 Å) [LaSe₆ octahedron, angles 86 to 94°]", "Ac": "6 Se at 3.09 Å [AcSe₆ octahedron, angles 86 to 94°]", "Se1": "2 La at 3.03 Å, 3 Na (1 at 3.06 and 2 at 3.12 Å) and 1 Ac at 3.09 Å", "Se2": "1 La at 3.02 Å, 3 Na (2 at 3.06 and 1 at 3.13 Å) and 2 Ac at 3.09 Å"}, "lowest_mixture_of_other_formulas": [{"formula": "NaAcSe2", "space_group": "R-3m", "share_of_atoms": 0.5, "formation_energy_eV_per_atom": -2.0, "structure_is_by_analogy": true}, {"formula": "NaLaSe2", "space_group": "R-3m", "share_of_atoms": 0.5, "formation_energy_eV_per_atom": -2.013, "structure_is_from": "the Materials Project"}], "energy_above_that_mixture_meV_per_atom": 3}, "notes_on_the_results": {"notes": ["Through its 6 Se, Na1 shares edges with 6 Na, 4 La and 2 Ac, and corners with 6 Ac. Through its 6 Se, Na2 shares edges with 6 Na, 2 La and 4 Ac, and corners with 6 La. Through its 6 Se, La shares edges with 6 Na, 2 La and 4 Ac, and corners with 6 Na. Through its 6 Se, Ac shares edges with 6 Na, 4 La and 2 Ac, and corners with 6 Na.", "No moments survive from a start with parallel spins.", "The band gap is indirect, from a point near k = (0, 0.13, 0) to the zone-boundary point k = (0.5, 0.5, −0.5). The least direct gap lies at Γ. Here k is in the reciprocal axes of the conventional cell."]}, "run_times": {"relaxation_and_ground_state": ["The learned potential PET-MAD, first guess at the structure, which DFT may not use (8 atoms): 10 s on 4 vCPUs (Intel Xeon).", "r²SCAN+rVV10 single point, 3 runs (8 atoms): from 23 s (32 k-points) to 60 s (48 k-points, spin-polarised) on 4 vCPUs (Intel Xeon), summing to 2.1 min.", "r²SCAN+rVV10 relaxation (8 atoms, 48 k-points, 5 steps): 15 s on 16 vCPUs (AMD EPYC).", "r²SCAN+rVV10 single point with band energies (8 atoms, 50 k-points, bands at 109 k-points): 10 s on 16 vCPUs (AMD EPYC).", "r²SCAN+rVV10 single point with band energies (8 atoms, 50 k-points, bands at 30 k-points): 33 s on 4 vCPUs (Intel Xeon).", "r²SCAN+rVV10+SOC single point with band energies (8 atoms, 32 k-points, bands at 14 k-points): 42 s on 16 vCPUs (Intel Xeon).", "Together these used 29 vCPU-minutes."]}}